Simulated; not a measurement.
{"formula": "V14MoAl", "space_group": "Cmmm", "property": "electric field gradients and quadrupole couplings", "method": {"name": "r²SCAN", "program": "dft", "known_error": "In our tests on 74 crystals, none a known magnet or with a U, 83 quadrupole couplings lay typically 10% from the measured ones, but small ones can be far off, and in four salts with nearly degenerate d orbitals Fe's Mössbauer splittings were mostly 1.6 to 3 times too large."}, "notes": ["The gradients are for atoms at rest. Vzz is the tensor's principal value of largest size. A coupling is the size of eQVzz/h, for the isotope's tabulated quadrupole moment Q (Stone, IAEA, INDC(NDS)-0833, 2021). A site's number counts its element's sites in the structure's order."], "caution": "Some of these results are doubtful; see the notes after them.", "values": {"sites": {"V1": {"Vzz_1e21_V_per_m2": null}, "V2": {"Vzz_1e21_V_per_m2": -0.99, "asymmetry": 0.82, "isotope": "51V", "quadrupole_coupling_size_MHz": 1.24, "highest_NQR_line_MHz": 0.248}, "V3": {"Vzz_1e21_V_per_m2": -1.08, "asymmetry": 0.37, "isotope": "51V", "quadrupole_coupling_size_MHz": 1.35, "highest_NQR_line_MHz": 0.286}, "V4": {"Vzz_1e21_V_per_m2": 1.91, "asymmetry": 0.01, "isotope": "51V", "quadrupole_coupling_size_MHz": 2.4, "highest_NQR_line_MHz": 0.515}, "V5": {"Vzz_1e21_V_per_m2": 1.84, "asymmetry": 0.55, "isotope": "51V", "quadrupole_coupling_size_MHz": 2.32, "highest_NQR_line_MHz": 0.481}, "V6": {"Vzz_1e21_V_per_m2": 1.39, "asymmetry": 0.77, "isotope": "51V", "quadrupole_coupling_size_MHz": 1.75, "highest_NQR_line_MHz": 0.351}, "Mo": {"Vzz_1e21_V_per_m2": 6.54, "asymmetry": 0.61, "isotope": "95Mo", "quadrupole_coupling_size_MHz": 3.48, "highest_NQR_line_MHz": 0.983}, "Al": {"Vzz_1e21_V_per_m2": -0.46, "asymmetry": 0.1, "Vzz_axis": "at 27° to its shortest bond (to V)", "isotope": "27Al", "quadrupole_coupling_size_MHz": 1.64, "highest_NQR_line_MHz": 0.491}}}, "structure": {"cell": {"a": 6.025, "b": 8.675, "c": 8.364}, "sites": [["V", "2a", 0, 0, 0], ["V", "2b", 0.5, 0, 0], ["V", "4e", 0.25, 0.25, 0], ["V", "4f", 0.25, 0.25, 0.5], ["V", "8n", 0, 0.2431, 0.2476], ["V", "8o", 0.2615, 0, 0.2429], ["Mo", "2c", 0.5, 0, 0.5], ["Al", "2d", 0, 0, 0.5]], "relaxed_in": "r²SCAN", "starting_structure": "a guess, made by putting other elements into another crystal's structure, and relaxing or resizing it with learned potentials"}, "ground_state": {"method": "r²SCAN", "program": "dft", "energy_above_hull_meV_per_atom": 30, "magnetic_order": "antiferromagnetic"}, "notes_on_the_results": {"notes": ["In 10²¹ V/m², Vzz comes out as +0.28 (asymmetry 0.98) at V1. That isn't given as a value, since it changes much with the k-points.", "By Löwdin's projections, Al's p orbital along the axis of Vzz holds 0.99 electrons, and the two across it 0.95 each on average. These counts move charge from anions to cations, so they compare only between sites with like neighbours, and to about 0.03 electron. In our tests an imbalance of under 0.2 electron followed the gradient poorly.", "At V2, V3, V4, V5, V6 and Mo, a coarser mesh of k-points may change the gradient by up to a quarter, or by 0.04 × 10²¹ V/m² where it is small.", "The gradients are those of the magnetic state, whose order, uneven filling of the orbitals or slight distortion can give a site a gradient or an asymmetry that the structure's symmetry forbids. Where it makes a site's atoms differ, the largest is given. Vzz runs from −1.08 to −0.87 at V3, from +1.67 to +1.91 at V4, from +1.55 to +1.84 at V5 and from +1.09 to +1.39 at V6. An NQR line leaves out the hyperfine field of that order, which would split it.", "Where the asymmetry is near 1, Vzz's sign and axis say little.", "The remaining notes are on the crystal's structure and ground state.", "DFT often gives a metal weak moments that the real one lacks, so this one's may not be real.", "In its magnetic order, a distortion strains the crystal by up to 0.4% and shifts atoms by up to 0.03 Å, which is averaged out in the structure that is given."]}, "run_times": {"this_property": ["r²SCAN single point with electric field gradients, 2 runs (32 atoms, spin-polarised): 14 min (128 k-points) and 31 min (240 k-points) on 16 vCPUs (Intel Xeon).", "r²SCAN single point (32 atoms, 480 k-points, spin-polarised): 90 min on 16 vCPUs (Intel Xeon).", "Together these used 36 vCPU-hours."]}}